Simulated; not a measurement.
{"formula": "Mg5AuIn4", "space_group": "P4/mmm", "property": "orbital make-up of the electronic states", "method": {"name": "r²SCAN, with Löwdin's projections of the states", "program": "our DFT code", "known_error": "In our tests on 61 crystals, our DFT code and VASP agreed within 0.05 eV on a centre and 1 point on a share nine times in ten, but another choice of orbitals often changes a share by 10 to 60% of itself, and typically moves a centre by 0.1 eV, or by 0.3 for an early metal's d and 0.7 for a metal's p."}, "notes": ["Our DFT code projects the states on free atoms' orbitals, made orthogonal by Löwdin's method, and our own script averages over energy, so counts and shares are approximate.", "A shell's centre is the mean energy of the middle 80% of its filled states, over all its element's atoms, and its marks are the means around their 10% and 90% points. Its count includes its share of the bonds, so a formally empty shell has one too.", "Energies are from the Fermi level, and states are counted down to −12 eV, or −17 for In 5s and In 5p. A shell may have gaps between its marks, so its centre is a mean and needn't be a level. Weight in a distant band can pull a mark far out, and the centre too.", "Densities of states are of both spins, and are converged to about 5%, except beside narrow peaks and in dips. Those at the Fermi level are averaged over about 0.1 eV, so beside a steep edge they take in its tail.", "The rest of the states lies in shells that aren't named, such as most elements' outer s, or in no orbital, as between the atoms. Most metals' empty p shells aren't projected on, so their neighbours' counts and shares take in part of that weight.", "These states are calculated without spin–orbit coupling, which would split Au 5d and In 5p."], "caution": "The crystal's structure or ground state is in some doubt; see the notes after the results.", "structure": {"cell": {"a": 3.224, "c": 20.913}, "sites": [["Mg", "1a", 0, 0, 0], ["Mg", "2g", 0, 0, 0.2096], ["Mg", "2g", 0, 0, 0.4214], ["Au", "1d", 0.5, 0.5, 0.5], ["In", "2h", 0.5, 0.5, 0.1049], ["In", "2h", 0.5, 0.5, 0.3137]], "relaxed_in": "r²SCAN", "starting_structure": "a calculated one from the Alexandria database"}, "values": {"filled_shells": {"Au 5d": {"electrons_per_atom": 9.8, "centre_eV": -5.19, "lower_mark_eV": -6.1, "upper_mark_eV": -4.1}, "In 5s": {"electrons_per_atom": 1.4, "centre_eV": -5.42, "lower_mark_eV": -8.4, "upper_mark_eV": -1.4}, "In 5p": {"electrons_per_atom": 2.8, "centre_eV": -3.01, "lower_mark_eV": -6.8, "upper_mark_eV": -0.6}}, "states_at_the_fermi_level_per_eV_per_atom": 0.38, "mean_states_per_eV_per_atom_in_ranges_from_the_fermi_level": {"−1.5 to 0 eV": 0.34, "−0.3 to 0 eV": 0.37, "0 to 0.3 eV": 0.37, "0 to 1.5 eV": 0.36}, "shares_at_the_fermi_level_percent": {"In 5p": 48, "In 5s": 12, "Au 5d": 1, "the rest": 39}, "states_at_the_fermi_level_per_eV_per_atom_of_its_element": {"Au 5d": 0.047, "In 5s": 0.12, "In 5p": 0.45}}, "ground_state": {"method": "r²SCAN", "program": "our DFT code", "energy_above_hull_meV_per_atom": 11, "magnetic_order": "none"}, "notes_on_the_results": {"notes": ["Within 1.5 eV of the Fermi level the density of states, per eV and atom and averaged over about 0.1 eV, is highest (0.39) at the upper end of that range. Within 1.5 eV of the Fermi level it is lowest (0.31) at −0.75 eV.", "The remaining notes are on the crystal's structure and ground state.", "The crystal's relaxation moved far from the starting structure."]}, "run_times": {"this_property": ["Our DFT code, r²SCAN single point with density of states (10 atoms, 363 k-points, 1,600-point k-mesh for the density of states): 18 s on 16 vCPUs (AMD EPYC)."]}}